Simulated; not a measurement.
{"formula": "AgPd(BF4)F2", "space_group": "P1", "property": "orbital make-up of the electronic states", "method": {"name": "r²SCAN, with Löwdin's projections of the states", "program": "our DFT code", "known_error": "In our tests on 61 crystals, our DFT code and VASP agreed within 0.05 eV on a centre and 1 point on a share nine times in ten, but another choice of orbitals often changes a share by 10 to 60% of itself, and typically moves a centre by 0.1 eV, or by 0.3 for an early metal's d and 0.7 for a metal's p."}, "notes": ["Our DFT code projects the states on free atoms' orbitals, made orthogonal by Löwdin's method, and our own script averages over energy, so counts and shares are approximate.", "A shell's centre is the mean energy of the middle 80% of its filled states, over all its element's atoms, and its marks are the means around their 10% and 90% points. Its count includes its share of the bonds, so a formally empty shell has one too.", "What a shell has below the lowest energy that is counted, as in the 2s bands of N, O and F, is left out, so its count can be short.", "Energies are from the valence-band top, and states are counted down to −12 eV. A shell may have gaps between its marks, so its centre is a mean and needn't be a level. Weight in a distant band can pull a mark far out, and the centre too.", "The shares of the highest filled and the lowest empty state are means over any states that are degenerate with them. Those within 0.3 eV can differ, since a flatter band nearby can outweigh that state.", "The rest of the states lies in shells that aren't named, such as most elements' outer s, or in no orbital, as between the atoms. Most metals' empty p shells aren't projected on, so their neighbours' counts and shares take in part of that weight.", "The remaining notes are on the crystal's structure and ground state.", "r²SCAN puts Cu's and Ag's filled d levels too high, so such a compound's gap is typically 1 to 2 eV too narrow, and can close."], "caution": "The crystal's structure or ground state is in some doubt; see the notes after the results.", "values": {"filled_shells": {"Ag 4d": {"electrons_per_atom": 9.9, "centre_eV": -1.14, "lower_mark_eV": -2.5, "upper_mark_eV": -0.4}, "Pd 4d": {"electrons_per_atom": 8.5, "centre_eV": -1.4, "lower_mark_eV": -5.4, "upper_mark_eV": -0.3}, "B 2p": {"electrons_per_atom": 0.8, "centre_eV": -7.97, "lower_mark_eV": -8.5, "upper_mark_eV": -6.2}, "F 2p": {"electrons_per_atom": 5.5, "centre_eV": -5.2, "lower_mark_eV": -8.3, "upper_mark_eV": -2.8}}, "shares_within_0.3_eV_of_the_valence_band_top_percent": {"Pd 4d": 39, "Ag 4d": 38, "F 2p": 18, "the rest": 4}, "shares_within_0.3_eV_of_the_conduction_band_bottom_percent": {"Pd 4d": 61, "F 2p": 30, "Ag 4d": 3, "the rest": 6}, "shares_of_the_highest_filled_state_percent": {"Ag 4d": 43, "Pd 4d": 33, "F 2p": 20, "the rest": 4}, "shares_of_the_lowest_empty_state_percent": {"Pd 4d": 64, "F 2p": 28, "Ag 4d": 1, "the rest": 8}}, "structure": {"cell": {"a": 4.381, "b": 4.688, "c": 6.905, "alpha": 87.29, "beta": 93.88, "gamma": 62.57}, "sites": [["Ag", "1a", 0, 0, 0], ["Pd", "1a", 0.5216, 0.1862, 0.3674], ["B", "1a", 0.6114, 0.6376, 0.6684], ["F", "1a", 0.2911, 0.8896, 0.6847], ["F", "1a", 0.2825, 0.6218, 0.2553], ["F", "1a", 0.4837, 0.0568, 0.1065], ["F", "1a", 0.5786, 0.3498, 0.6366], ["F", "1a", 0.7556, 0.7083, 0.5055], ["F", "1a", 0.8362, 0.5664, 0.8345]], "relaxed_in": "r²SCAN", "starting_structure": "a calculated one from the Alexandria database"}, "ground_state": {"method": "r²SCAN", "program": "our DFT code", "energy_above_hull_meV_per_atom": 115, "magnetic_order": "none"}, "notes_on_the_results": {"notes": ["The remaining notes are on the crystal's structure and ground state.", "The crystal's relaxation moved far from the starting structure."]}, "run_times": {"this_property": ["Our DFT code, r²SCAN single point with density of states (9 atoms, 168 k-points, 1,568-point k-mesh for the density of states): 40 s on 16 vCPUs (AMD EPYC)."]}}